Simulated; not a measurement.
{"formula": "Dy3Co11B4", "space_group": "P6/mmm", "property": "electric field gradients and quadrupole couplings", "method": {"name": "r²SCAN", "program": "our DFT code", "known_error": "In our tests on 74 crystals, none a known magnet or with a U, 83 quadrupole couplings lay typically 10% from the measured ones, but small ones can be far off, and in four salts with nearly degenerate d orbitals Fe's Mössbauer splittings were mostly 1.6 to 3 times too large."}, "notes": ["The gradients are for atoms at rest. Vzz is the tensor's principal value of largest size. A coupling is the size of eQVzz/h, for the isotope's tabulated quadrupole moment Q (Stone, IAEA, INDC(NDS)-0833, 2021). A site's number counts its element's sites in the structure's order.", "The gradients are those of the magnetic state, whose order, uneven filling of the orbitals or slight distortion can give a site a gradient or an asymmetry that the structure's symmetry forbids. Where it makes a site's atoms differ, the largest is given. An NQR line leaves out the hyperfine field of that order, which would split it.", "In our tests on five metals of lanthanides with 4f in the core, each relaxed in both codes, our DFT code's and VASP's gradients at atoms other than the lanthanide and Pt differed by up to a quarter, and small ones and their asymmetries by more.", "Any hyperfine field from the 4f moments of Dy is left out.", "The remaining notes are on the crystal's structure and ground state.", "Dy is calculated as trivalent, with its 4f electrons held in the core, so their moment and levels are left out. Its PAW file is pslibrary's, regenerated with an added f projector that was set by agreement with VASP.", "r²SCAN puts the magnetic metals Cr, Fe and Co too low in energy beside many of their compounds, so one that has been made can seem unstable, most of all where that element is among its competing phases.", "r²SCAN can give a metal moments that are too large, or that the real one lacks, and can choose the wrong order."], "caution": "Some of these results are doubtful; see the notes after them.", "structure": {"cell": {"a": 5.02, "c": 9.663}, "sites": [["Dy", "1a", 0, 0, 0], ["Dy", "2e", 0, 0, 0.3444], ["Co", "2c", "1/3", "2/3", 0], ["Co", "3g", 0.5, 0, 0.5], ["Co", "6i", 0.5, 0, 0.1998], ["B", "4h", "1/3", "2/3", 0.3519]], "relaxed_in": "r²SCAN", "starting_structure": "a measured one from the Crystallography Open Database"}, "values": {"sites": {"Dy1": {"Vzz_1e21_V_per_m2": null}, "Dy2": {"Vzz_1e21_V_per_m2": null}, "Co1": {"Vzz_1e21_V_per_m2": -4.82, "asymmetry": 0.0, "isotope": "59Co", "quadrupole_coupling_size_MHz": 48.9, "highest_NQR_line_MHz": 10.5}, "Co2": {"Vzz_1e21_V_per_m2": 2.45, "asymmetry": 0.83, "isotope": "59Co", "quadrupole_coupling_size_MHz": 24.9, "highest_NQR_line_MHz": 4.94}, "Co3": {"Vzz_1e21_V_per_m2": 0.89, "asymmetry": 0.57, "isotope": "59Co", "quadrupole_coupling_size_MHz": 9.06, "highest_NQR_line_MHz": 1.88}, "B": {"Vzz_1e21_V_per_m2": -0.26, "asymmetry": 0.0, "Vzz_axis": "along c", "isotope": "11B", "quadrupole_coupling_size_MHz": 0.259, "highest_NQR_line_MHz": 0.129}}}, "ground_state": {"method": "r²SCAN", "program": "our DFT code", "energy_above_hull_meV_per_atom": 36, "magnetic_order_without_4f_moments": "ferromagnetic", "kind_of_order_is_decided_in_this_method": false}, "notes_on_the_results": {"notes": ["In 10²¹ V/m², Vzz comes out as +11.6 (asymmetry 0.00) at Dy1 and +22.1 (asymmetry 0.00) at Dy2. That isn't given as a value, since the 4f electrons are frozen as a round shell, which leaves out their own gradient.", "By Löwdin's projections, B's p orbital along the axis of Vzz holds 0.96 electrons, and the two across it 0.92 each on average. These counts move charge from anions to cations, so they compare only between sites with like neighbours, and to about 0.03 electron. In our tests an imbalance of under 0.2 electron followed the gradient poorly.", "At Co1, Co2 and Co3, a coarser mesh of k-points may change the gradient by up to a quarter, or by 0.04 × 10²¹ V/m² where it is small.", "Where the asymmetry is near 1, Vzz's sign and axis say little.", "The remaining notes are on the crystal's structure and ground state.", "The magnetic order is undecided, since the lowest states are too close to rank with confidence."]}, "run_times": {"this_property": ["Our DFT code, r²SCAN single point with electric field gradients, 2 runs (18 atoms, spin-polarised): 34 s (500 k-points) and 90 s (1,183 k-points) on 16 vCPUs (AMD EPYC).", "Our DFT code, r²SCAN single point (18 atoms, 600 k-points, spin-polarised): 49 s on 16 vCPUs (AMD EPYC).", "Together these used 46 vCPU-minutes."]}}